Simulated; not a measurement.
{"material": "amorphous Al₀.₆Nd₀.₄O₁.₀₉N₀.₂₇ on GaN", "family": "amorphous insulators on GaN and silicon carbide", "design": {"channel": "GaN", "host": "Al", "guest": "Nd", "share": 0.4, "nitrogen": 0.2}, "what": "one periodic stack of amorphous Al₀.₆Nd₀.₄O₁.₀₉N₀.₂₇ and GaN(0001), with two interfaces", "formula": "Al30Ga120Nd20H18N136O60", "method": "Quenched from the melt with the learned potential PET-MAD, and partly relaxed in r²SCAN (our DFT code) with the channel's inner planes held. The barriers use this stack's line-up, HSE06 edges for the channel, and dielectric-dependent PBE0 edges for the vibrating glass. The channel is two mirrored halves, whose backs are capped with hydrogen and face each other across a gap.", "check_against_measurements": {"summary": "Barriers for holes were compared with 18 photoemission values from three groups, mostly of simple oxides on GaN. A change of insulator within one group's values was 0.63 eV off, against 1.03 eV for predicting no change, but among the metal oxides alone it was hardly better than predicting no change. Barriers for electrons failed the same check (1.6 eV off, no better than no change), and oxynitrides, the interface's own dipole and the other properties are unchecked.", "properties": {"barrier for holes": {"bar": "missed, with an error in a change of 0.63 eV, where 0.5 was allowed and predicting no change gives 1.03", "least_change_taken_as_resolved": "0.65 eV"}}, "failed": {"barrier for electrons": "an error in a change of 1.63 eV, against a bar of 0.50 and 1.60 for predicting no change"}}, "known_limit": "Against 12 measured cases on GaN and SiC, ten of this method's conduction edges were within about 0.8 eV, as often high as low. MgO's was about 3 eV too low, and that of an oxide of Al and Ti 1.5 eV too high. So a change in the barrier for electrons between insulators was no better than predicting none. Where our DFT code holds a lanthanide's 4f shell in the core, it uses pslibrary's PAW files with an added f projector. That projector was set by agreement with VASP, so a repeat in VASP isn't wholly independent.", "caveats": ["The learned potential treated Nd as La. DFT has Nd with its 4f shell in the core, so the edges leave out any 4f levels.", "By our own rule, a cell is partly crystallised if its cations' strongest Bragg peak is over half a perfect crystal's. Glassy ones have 0.15 to 0.4 of it, and some lie between.", "The hybrid's gaps of these glasses can miss those of real films by about 2 eV either way. Silica's is 9.9 eV against a measured 8.9 (Afanas'ev and Stesmans, 2000), and MgO's barriers on GaN are 2.3 eV for holes and 0.1 for electrons, against a measured 1.2 and 2.8 (Supardan and colleagues, 2019)."], "against_photoemission": "This very pair wasn't compared. In the check's Al₂O₃ on GaN, the insulator's conduction edge over the channel's valence edge is 0.13 eV above the median of 3 series of measurements (whose values span 0.8 eV), and the barrier for holes is within 0.1 eV of the median of 2 series of measurements (whose values span 0.8 eV). In the check's Al₀.₆₄Ti₀.₃₆O₁.₆₈ on GaN, the insulator's conduction edge over the channel's valence edge is 1.55 eV above one group's measured value, and the barrier for holes is 0.66 eV above one group's measured value. Nitrogen moves the valence edge, and this design may miss by another amount.", "quench_ps": 13.8, "partly_crystallised": false, "strongest_bragg_peak_of_the_cations": 0.169, "barriers_ev": {"electrons": 1.724, "holes": -0.121}, "r2scan_gap_at_one_k_point_ev": 1.09, "largest_force_left_ev_angstrom": 0.374, "structure_from_learned_potential": {"lattice_angstrom": [[9.567, 5.524, 0.0], [-9.567, 5.524, 0.0], [0.0, 0.0, 47.667]], "sites_fractional": [["Ga", 0.9997, 0.5065, 0.5936], ["Ga", 0.1711, 0.8336, 0.5817], ["Ga", 0.0111, 0.0057, 0.5848], ["Ga", 0.1774, 0.3405, 0.588], ["Ga", 0.354, 0.6772, 0.5914], ["Ga", 0.3381, 0.1684, 0.584], ["Ga", 0.4954, 0.5023, 0.5812], ["Ga", 0.6781, 0.8478, 0.5901], ["Ga", 0.504, 0.0024, 0.588], ["Ga", 0.6674, 0.3333, 0.5924], ["Ga", 0.8315, 0.6746, 0.5927], ["Ga", 0.8288, 0.1499, 0.5907], ["N", 0.1737, 0.6659, 0.5779], ["N", 0.3376, 0.9995, 0.5732], ["N", 0.1745, 0.1715, 0.5722], ["N", 0.335, 0.5106, 0.5724], ["N", 0.5095, 0.8424, 0.5742], ["N", 0.5067, 0.3382, 0.5751], ["N", 0.6662, 0.6724, 0.5758], ["N", 0.8454, 0.002, 0.5725], ["N", 0.672, 0.1712, 0.5766], ["N", 0.8313, 0.5046, 0.5785], ["N", 0.0025, 0.8314, 0.5753], ["N", 0.9984, 0.3341, 0.5789], ["Ga", 0.1676, 0.6634, 0.5347], ["Ga", 0.3353, 0.0002, 0.5323], ["Ga", 0.1669, 0.1677, 0.5325], ["Ga", 0.3319, 0.5012, 0.5325], ["Ga", 0.501, 0.8338, 0.5342], ["Ga", 0.5022, 0.3336, 0.5332], ["Ga", 0.6688, 0.6701, 0.5341], ["Ga", 0.8338, 0.0007, 0.533], ["Ga", 0.6683, 0.1676, 0.5349], ["Ga", 0.833, 0.5006, 0.5361], ["Ga", 0.9984, 0.8325, 0.5334], ["Ga", 0.9988, 0.3331, 0.5361], ["N", 0.0, 0.5, 0.5207], ["N", 0.1667, 0.8333, 0.5207], ["N", 0.0, 0.0, 0.5207], ["N", 0.1667, 0.3333, 0.5207], ["N", 0.3333, 0.6667, 0.5207], ["N", 0.3333, 0.1667, 0.5207], ["N", 0.5, 0.5, 0.5207], ["N", 0.6667, 0.8333, 0.5207], ["N", 0.5, 0.0, 0.5207], ["N", 0.6667, 0.3333, 0.5207], ["N", 0.8333, 0.6667, 0.5207], ["N", 0.8333, 0.1667, 0.5207], ["Ga", 0.0, 0.5, 0.4796], ["Ga", 0.1667, 0.8333, 0.4796], ["Ga", 0.0, 0.0, 0.4796], ["Ga", 0.1667, 0.3333, 0.4796], ["Ga", 0.3333, 0.6667, 0.4796], ["Ga", 0.3333, 0.1667, 0.4796], ["Ga", 0.5, 0.5, 0.4796], ["Ga", 0.6667, 0.8333, 0.4796], ["Ga", 0.5, 0.0, 0.4796], ["Ga", 0.6667, 0.3333, 0.4796], ["Ga", 0.8333, 0.6667, 0.4796], ["Ga", 0.8333, 0.1667, 0.4796], ["N", 0.1667, 0.6667, 0.4662], ["N", 0.3333, 1.0, 0.4662], ["N", 0.1667, 0.1667, 0.4662], ["N", 0.3333, 0.5, 0.4662], ["N", 0.5, 0.8333, 0.4662], ["N", 0.5, 0.3333, 0.4662], ["N", 0.6667, 0.6667, 0.4662], ["N", 0.8333, 1.0, 0.4662], ["N", 0.6667, 0.1667, 0.4662], ["N", 0.8333, 0.5, 0.4662], ["N", 0.0, 0.8333, 0.4662], ["N", 1.0, 0.3333, 0.4662], ["Ga", 0.1667, 0.6667, 0.4252], ["Ga", 0.3333, 1.0, 0.4252], ["Ga", 0.1667, 0.1667, 0.4252], ["Ga", 0.3333, 0.5, 0.4252], ["Ga", 0.5, 0.8333, 0.4252], ["Ga", 0.5, 0.3333, 0.4252], ["Ga", 0.6667, 0.6667, 0.4252], ["Ga", 0.8333, 1.0, 0.4252], ["Ga", 0.6667, 0.1667, 0.4252], ["Ga", 0.8333, 0.5, 0.4252], ["Ga", 0.0, 0.8333, 0.4252], ["Ga", 1.0, 0.3333, 0.4252], ["N", 0.0, 0.5, 0.4117], ["N", 0.1667, 0.8333, 0.4117], ["N", 0.0, 0.0, 0.4117], ["N", 0.1667, 0.3333, 0.4117], ["N", 0.3333, 0.6667, 0.4117], ["N", 0.3333, 0.1667, 0.4117], ["N", 0.5, 0.5, 0.4117], ["N", 0.6667, 0.8333, 0.4117], ["N", 0.5, 0.0, 0.4117], ["N", 0.6667, 0.3333, 0.4117], ["N", 0.8333, 0.6667, 0.4117], ["N", 0.8333, 0.1667, 0.4117], ["Ga", 0.0, 0.5, 0.3707], ["Ga", 0.1667, 0.8333, 0.3707], ["Ga", 0.0, 0.0, 0.3707], ["Ga", 0.1667, 0.3333, 0.3707], ["Ga", 0.3333, 0.6667, 0.3707], ["Ga", 0.3333, 0.1667, 0.3707], ["Ga", 0.5, 0.5, 0.3707], ["Ga", 0.6667, 0.8333, 0.3707], ["Ga", 0.5, 0.0, 0.3707], ["Ga", 0.6667, 0.3333, 0.3707], ["Ga", 0.8333, 0.6667, 0.3707], ["Ga", 0.8333, 0.1667, 0.3707], ["N", 0.1667, 0.6667, 0.3572], ["N", 0.3333, 1.0, 0.3572], ["N", 0.1667, 0.1667, 0.3572], ["N", 0.3333, 0.5, 0.3572], ["N", 0.5, 0.8333, 0.3572], ["N", 0.5, 0.3333, 0.3572], ["N", 0.6667, 0.6667, 0.3572], ["N", 0.8333, 1.0, 0.3572], ["N", 0.6667, 0.1667, 0.3572], ["N", 0.8333, 0.5, 0.3572], ["N", 0.0, 0.8333, 0.3572], ["N", 1.0, 0.3333, 0.3572], ["H", 0.3333, 1.0, 0.3358], ["H", 0.1667, 0.1667, 0.3358], ["H", 0.3333, 0.5, 0.3358], ["H", 0.5, 0.8333, 0.3358], ["H", 0.6667, 0.6667, 0.3358], ["H", 0.6667, 0.1667, 0.3358], ["H", 0.8333, 0.5, 0.3358], ["H", 0.0, 0.8333, 0.3358], ["H", 1.0, 0.3333, 0.3358], ["Ga", 0.0036, 0.4983, 0.0022], ["Ga", 0.1663, 0.8272, 0.9996], ["Ga", 0.0044, 0.9935, 0.9964], ["Ga", 0.167, 0.3267, 0.0004], ["Ga", 0.3352, 0.6597, 0.0022], ["Ga", 0.3349, 0.1586, 0.9981], ["Ga", 0.4971, 0.4909, 0.0005], ["Ga", 0.6686, 0.8255, 0.0099], ["Ga", 0.5022, 0.9901, 0.9978], ["Ga", 0.671, 0.3293, 0.9987], ["Ga", 0.8379, 0.6624, 0.9996], ["Ga", 0.8332, 0.1561, 0.0013], ["N", 0.1718, 0.6661, 0.0142], ["N", 0.3364, 0.9921, 0.0122], ["N", 0.1683, 0.1605, 0.0123], ["N", 0.3332, 0.4929, 0.0147], ["N", 0.5017, 0.8281, 0.0145], ["N", 0.5006, 0.3257, 0.0125], ["N", 0.6662, 0.6566, 0.0138], ["N", 0.8389, 0.9913, 0.0141], ["N", 0.6658, 0.1586, 0.0125], ["N", 0.8341, 0.4938, 0.0142], ["N", 0.0033, 0.8309, 0.0135], ["N", 0.9999, 0.3274, 0.0135], ["Ga", 0.167, 0.6675, 0.055], ["Ga", 0.3336, 0.999, 0.0537], ["Ga", 0.1671, 0.1654, 0.0536], ["Ga", 0.3332, 0.4986, 0.0551], ["Ga", 0.4982, 0.8337, 0.0558], ["Ga", 0.4998, 0.3312, 0.0539], ["Ga", 0.6668, 0.6625, 0.0557], ["Ga", 0.8372, 0.0015, 0.0556], ["Ga", 0.666, 0.1659, 0.0539], ["Ga", 0.8329, 0.4987, 0.0546], ["Ga", 0.0008, 0.8338, 0.0541], ["Ga", 0.0005, 0.3331, 0.0546], ["N", 0.0, 0.5, 0.0679], ["N", 0.1667, 0.8333, 0.0679], ["N", 0.0, 0.0, 0.0679], ["N", 0.1667, 0.3333, 0.0679], ["N", 0.3333, 0.6667, 0.0679], ["N", 0.3333, 0.1667, 0.0679], ["N", 0.5, 0.5, 0.0679], ["N", 0.6667, 0.8333, 0.0679], ["N", 0.5, 0.0, 0.0679], ["N", 0.6667, 0.3333, 0.0679], ["N", 0.8333, 0.6667, 0.0679], ["N", 0.8333, 0.1667, 0.0679], ["Ga", 0.0, 0.5, 0.109], ["Ga", 0.1667, 0.8333, 0.109], ["Ga", 0.0, 0.0, 0.109], ["Ga", 0.1667, 0.3333, 0.109], ["Ga", 0.3333, 0.6667, 0.109], ["Ga", 0.3333, 0.1667, 0.109], ["Ga", 0.5, 0.5, 0.109], ["Ga", 0.6667, 0.8333, 0.109], ["Ga", 0.5, 0.0, 0.109], ["Ga", 0.6667, 0.3333, 0.109], ["Ga", 0.8333, 0.6667, 0.109], ["Ga", 0.8333, 0.1667, 0.109], ["N", 0.1667, 0.6667, 0.1224], ["N", 0.3333, 1.0, 0.1224], ["N", 0.1667, 0.1667, 0.1224], ["N", 0.3333, 0.5, 0.1224], ["N", 0.5, 0.8333, 0.1224], ["N", 0.5, 0.3333, 0.1224], ["N", 0.6667, 0.6667, 0.1224], ["N", 0.8333, 1.0, 0.1224], ["N", 0.6667, 0.1667, 0.1224], ["N", 0.8333, 0.5, 0.1224], ["N", 0.0, 0.8333, 0.1224], ["N", 1.0, 0.3333, 0.1224], ["Ga", 0.1667, 0.6667, 0.1635], ["Ga", 0.3333, 1.0, 0.1635], ["Ga", 0.1667, 0.1667, 0.1635], ["Ga", 0.3333, 0.5, 0.1635], ["Ga", 0.5, 0.8333, 0.1635], ["Ga", 0.5, 0.3333, 0.1635], ["Ga", 0.6667, 0.6667, 0.1635], ["Ga", 0.8333, 1.0, 0.1635], ["Ga", 0.6667, 0.1667, 0.1635], ["Ga", 0.8333, 0.5, 0.1635], ["Ga", 0.0, 0.8333, 0.1635], ["Ga", 1.0, 0.3333, 0.1635], ["N", 0.0, 0.5, 0.1769], ["N", 0.1667, 0.8333, 0.1769], ["N", 0.0, 0.0, 0.1769], ["N", 0.1667, 0.3333, 0.1769], ["N", 0.3333, 0.6667, 0.1769], ["N", 0.3333, 0.1667, 0.1769], ["N", 0.5, 0.5, 0.1769], ["N", 0.6667, 0.8333, 0.1769], ["N", 0.5, 0.0, 0.1769], ["N", 0.6667, 0.3333, 0.1769], ["N", 0.8333, 0.6667, 0.1769], ["N", 0.8333, 0.1667, 0.1769], ["Ga", 0.0, 0.5, 0.2179], ["Ga", 0.1667, 0.8333, 0.2179], ["Ga", 0.0, 0.0, 0.2179], ["Ga", 0.1667, 0.3333, 0.2179], ["Ga", 0.3333, 0.6667, 0.2179], ["Ga", 0.3333, 0.1667, 0.2179], ["Ga", 0.5, 0.5, 0.2179], ["Ga", 0.6667, 0.8333, 0.2179], ["Ga", 0.5, 0.0, 0.2179], ["Ga", 0.6667, 0.3333, 0.2179], ["Ga", 0.8333, 0.6667, 0.2179], ["Ga", 0.8333, 0.1667, 0.2179], ["N", 0.1667, 0.6667, 0.2314], ["N", 0.3333, 1.0, 0.2314], ["N", 0.1667, 0.1667, 0.2314], ["N", 0.3333, 0.5, 0.2314], ["N", 0.5, 0.8333, 0.2314], ["N", 0.5, 0.3333, 0.2314], ["N", 0.6667, 0.6667, 0.2314], ["N", 0.8333, 1.0, 0.2314], ["N", 0.6667, 0.1667, 0.2314], ["N", 0.8333, 0.5, 0.2314], ["N", 0.0, 0.8333, 0.2314], ["N", 1.0, 0.3333, 0.2314], ["H", 0.3333, 1.0, 0.2528], ["H", 0.1667, 0.1667, 0.2528], ["H", 0.3333, 0.5, 0.2528], ["H", 0.5, 0.8333, 0.2528], ["H", 0.6667, 0.6667, 0.2528], ["H", 0.6667, 0.1667, 0.2528], ["H", 0.8333, 0.5, 0.2528], ["H", 0.0, 0.8333, 0.2528], ["H", 1.0, 0.3333, 0.2528], ["Al", 0.8703, 0.7845, 0.6619], ["N", 0.4078, 0.1217, 0.6791], ["O", 0.4815, 0.4239, 0.8006], ["O", 0.8831, 0.8818, 0.7516], ["Nd", 0.8422, 0.3241, 0.6639], ["O", 0.95, 0.3986, 0.7427], ["O", 0.5815, 0.3079, 0.8374], ["O", 0.1508, 0.8153, 0.9577], ["O", 0.4782, 0.4859, 0.9614], ["O", 0.7137, 0.6926, 0.7886], ["Nd", 0.6726, 0.5236, 0.9337], ["Al", 0.6341, 0.3596, 0.7248], ["N", 0.2001, 0.2281, 0.6707], ["N", 0.1736, 0.8591, 0.8532], ["Al", 0.8546, 0.4623, 0.8828], ["O", 0.7355, 0.1373, 0.9175], ["Al", 0.9268, 0.5365, 0.7257], ["O", 0.0374, 0.0361, 0.6233], ["Al", 0.2086, 0.1678, 0.6354], ["O", 0.7059, 0.7343, 0.9108], ["O", 0.7133, 0.6575, 0.6784], ["O", 0.3341, 0.1327, 0.6223], ["O", 0.2833, 0.1551, 0.8541], ["Al", 0.3088, 0.6381, 0.6581], ["O", 0.3792, 0.7432, 0.727], ["Al", 0.1699, 0.9862, 0.9446], ["N", 0.1733, 0.1056, 0.7199], ["O", 0.4324, 0.9829, 0.7504], ["O", 0.1428, 0.4815, 0.6619], ["O", 0.3861, 0.4244, 0.849], ["Al", 0.5497, 0.8894, 0.6415], ["O", 0.4859, 0.9995, 0.6275], ["Al", 0.6519, 0.5991, 0.7124], ["O", 0.0979, 0.6753, 0.7338], ["Nd", 0.6997, 0.9215, 0.934], ["Al", 0.8449, 0.226, 0.7257], ["O", 0.9409, 0.1824, 0.8261], ["O", 0.8037, 0.729, 0.627], ["N", 0.4416, 0.7582, 0.8463], ["Al", 0.8317, 0.7018, 0.763], ["O", 0.9791, 0.5413, 0.6312], ["N", 0.5044, 0.3999, 0.7067], ["O", 0.8199, 0.3316, 0.801], ["Al", 0.8156, 0.1508, 0.885], ["O", 0.1027, 0.1363, 0.778], ["O", 0.3644, 0.1575, 0.802], ["Al", 0.6141, 0.2406, 0.8678], ["O", 0.4941, 0.8337, 0.9044], ["O", 0.5646, 0.2888, 0.7568], ["N", 0.2564, 0.348, 0.6226], ["Al", 0.4707, 0.1381, 0.6437], ["O", 0.7173, 0.6941, 0.8489], ["Al", 0.3317, 0.2209, 0.6948], ["O", 0.3282, 0.1192, 0.9598], ["O", 0.9077, 0.5802, 0.8535], ["Al", 0.2917, 0.0161, 0.8741], ["O", 0.7301, 0.2839, 0.7102], ["Nd", 0.4214, 0.5868, 0.8037], ["Nd", 0.7457, 0.529, 0.8168], ["Al", 0.8086, 0.2281, 0.8296], ["O", 0.209, 0.9822, 0.9086], ["O", 0.506, 0.9565, 0.9592], ["Nd", 0.511, 0.6291, 0.8787], ["O", 0.2373, 0.7396, 0.6704], ["Nd", 0.0334, 0.3187, 0.7842], ["Nd", 0.1378, 0.2656, 0.8571], ["Al", 0.7179, 0.8908, 0.7507], ["O", 0.9913, 0.2139, 0.8946], ["O", 0.8453, 0.1246, 0.9643], ["N", 0.9652, 0.5793, 0.9108], ["O", 0.5681, 0.8344, 0.7745], ["Al", 0.1342, 0.3305, 0.6512], ["O", 0.6374, 0.752, 0.7242], ["Al", 0.0469, 0.1209, 0.6946], ["Nd", 0.5666, 0.1333, 0.7868], ["Nd", 0.9401, 0.7872, 0.877], ["O", 0.5478, 0.8911, 0.6782], ["O", 0.2625, 0.7431, 0.7844], ["O", 0.6301, 0.2942, 0.6312], ["Nd", 0.5279, 0.1417, 0.9316], ["O", 0.9574, 0.5257, 0.6893], ["Nd", 0.1948, 0.6777, 0.8364], ["Al", 0.4187, 0.2944, 0.8304], ["O", 0.1785, 0.4573, 0.821], ["Al", 0.9858, 0.6412, 0.9473], ["O", 0.6674, 0.3245, 0.9601], ["O", 0.6565, 0.0634, 0.824], ["Al", 0.8914, 0.0358, 0.6409], ["N", 0.7761, 0.5653, 0.7337], ["O", 0.0316, 0.5253, 0.9639], ["O", 0.9116, 0.9644, 0.6727], ["Al", 0.1203, 0.7487, 0.7671], ["O", 0.7153, 0.9779, 0.8726], ["N", 0.4795, 0.0632, 0.8779], ["Nd", 0.1866, 0.4982, 0.7163], ["O", 0.3139, 0.5299, 0.9139], ["O", 0.9562, 0.6785, 0.7843], ["Al", 0.5056, 0.7552, 0.7022], ["Al", 0.5264, 0.9224, 0.8697], ["O", 0.1772, 0.35, 0.9617], ["O", 0.956, 0.2194, 0.6387], ["Al", 0.0556, 0.6501, 0.6623], ["Nd", 0.2985, 0.9189, 0.7059], ["O", 0.9722, 0.9626, 0.8451], ["Nd", 0.7552, 0.908, 0.8264], ["N", 0.4028, 0.5888, 0.6839], ["N", 0.4273, 0.7033, 0.628], ["N", 0.9724, 0.2371, 0.6998], ["Nd", 0.503, 0.5067, 0.6549], ["O", 0.0261, 0.9919, 0.9581], ["O", 0.6655, 0.376, 0.8941], ["N", 0.8051, 0.2875, 0.8652], ["O", 0.0249, 0.7871, 0.667], ["N", 0.7237, 0.971, 0.6225], ["Al", 0.3321, 0.4917, 0.949], ["Al", 0.0694, 0.0117, 0.7509], ["Nd", 0.1445, 0.9824, 0.8146], ["Nd", 0.9717, 0.317, 0.9381], ["O", 0.3549, 0.6509, 0.9639], ["O", 0.1493, 0.9186, 0.7638], ["N", 0.8457, 0.6593, 0.9613], ["Nd", 0.3529, 0.2859, 0.7616], ["Al", 0.4135, 0.8236, 0.7602], ["O", 0.2662, 0.4496, 0.7614], ["Nd", 0.2911, 0.7369, 0.9275], ["O", 0.7771, 0.0743, 0.7475]]}, "structure_after_r2scan": {"lattice_angstrom": [[9.567, 5.524, 0.0], [-9.567, 5.524, 0.0], [0.0, 0.0, 47.667]], "sites_fractional": [["Ga", 0.9963, 0.5107, 0.5942], ["Ga", 0.1724, 0.8362, 0.5824], ["Ga", 0.0073, 0.0042, 0.5856], ["Ga", 0.178, 0.3416, 0.5881], ["Ga", 0.3476, 0.6737, 0.5921], ["Ga", 0.3352, 0.1678, 0.5848], ["Ga", 0.4992, 0.5046, 0.5815], ["Ga", 0.6737, 0.846, 0.5911], ["Ga", 0.5053, 0.0007, 0.5897], ["Ga", 0.6643, 0.3298, 0.5939], ["Ga", 0.8319, 0.674, 0.5937], ["Ga", 0.8417, 0.1656, 0.5924], ["N", 0.1704, 0.6666, 0.5777], ["N", 0.3401, 0.0019, 0.5737], ["N", 0.1717, 0.1702, 0.5726], ["N", 0.3368, 0.5099, 0.5729], ["N", 0.5047, 0.8387, 0.5748], ["N", 0.5052, 0.3372, 0.5757], ["N", 0.6684, 0.6743, 0.5759], ["N", 0.8426, 0.0064, 0.5741], ["N", 0.674, 0.1705, 0.5778], ["N", 0.827, 0.5026, 0.5786], ["N", 0.0022, 0.8322, 0.5755], ["N", 0.0031, 0.3424, 0.5784], ["Ga", 0.1671, 0.6635, 0.535], ["Ga", 0.3357, 0.0004, 0.5329], ["Ga", 0.1666, 0.1674, 0.533], ["Ga", 0.3322, 0.5015, 0.533], ["Ga", 0.5005, 0.8337, 0.5348], ["Ga", 0.5023, 0.3333, 0.5337], ["Ga", 0.6692, 0.6706, 0.5345], ["Ga", 0.8335, 0.0015, 0.5341], ["Ga", 0.6686, 0.1673, 0.5358], ["Ga", 0.8321, 0.5002, 0.5365], ["Ga", 0.9985, 0.8325, 0.5339], ["Ga", 0.9991, 0.3344, 0.5362], ["N", 0.0, 0.5, 0.5207], ["N", 0.1667, 0.8333, 0.5207], ["N", 0.0, 0.0, 0.5207], ["N", 0.1667, 0.3333, 0.5207], ["N", 0.3333, 0.6667, 0.5207], ["N", 0.3333, 0.1667, 0.5207], ["N", 0.5, 0.5, 0.5207], ["N", 0.6667, 0.8333, 0.5207], ["N", 0.5, 0.0, 0.5207], ["N", 0.6667, 0.3333, 0.5207], ["N", 0.8333, 0.6667, 0.5207], ["N", 0.8333, 0.1667, 0.5207], ["Ga", 0.0, 0.5, 0.4796], ["Ga", 0.1667, 0.8333, 0.4796], ["Ga", 0.0, 0.0, 0.4796], ["Ga", 0.1667, 0.3333, 0.4796], ["Ga", 0.3333, 0.6667, 0.4796], ["Ga", 0.3333, 0.1667, 0.4796], ["Ga", 0.5, 0.5, 0.4796], ["Ga", 0.6667, 0.8333, 0.4796], ["Ga", 0.5, 0.0, 0.4796], ["Ga", 0.6667, 0.3333, 0.4796], ["Ga", 0.8333, 0.6667, 0.4796], ["Ga", 0.8333, 0.1667, 0.4796], ["N", 0.1667, 0.6667, 0.4662], ["N", 0.3333, 1.0, 0.4662], ["N", 0.1667, 0.1667, 0.4662], ["N", 0.3333, 0.5, 0.4662], ["N", 0.5, 0.8333, 0.4662], ["N", 0.5, 0.3333, 0.4662], ["N", 0.6667, 0.6667, 0.4662], ["N", 0.8333, 1.0, 0.4662], ["N", 0.6667, 0.1667, 0.4662], ["N", 0.8333, 0.5, 0.4662], ["N", 0.0, 0.8333, 0.4662], ["N", 1.0, 0.3333, 0.4662], ["Ga", 0.1667, 0.6667, 0.4252], ["Ga", 0.3333, 1.0, 0.4252], ["Ga", 0.1667, 0.1667, 0.4252], ["Ga", 0.3333, 0.5, 0.4252], ["Ga", 0.5, 0.8333, 0.4252], ["Ga", 0.5, 0.3333, 0.4252], ["Ga", 0.6667, 0.6667, 0.4252], ["Ga", 0.8333, 1.0, 0.4252], ["Ga", 0.6667, 0.1667, 0.4252], ["Ga", 0.8333, 0.5, 0.4252], ["Ga", 0.0, 0.8333, 0.4252], ["Ga", 1.0, 0.3333, 0.4252], ["N", 0.0, 0.5, 0.4117], ["N", 0.1667, 0.8333, 0.4117], ["N", 0.0, 0.0, 0.4117], ["N", 0.1667, 0.3333, 0.4117], ["N", 0.3333, 0.6667, 0.4117], ["N", 0.3333, 0.1667, 0.4117], ["N", 0.5, 0.5, 0.4117], ["N", 0.6667, 0.8333, 0.4117], ["N", 0.5, 0.0, 0.4117], ["N", 0.6667, 0.3333, 0.4117], ["N", 0.8333, 0.6667, 0.4117], ["N", 0.8333, 0.1667, 0.4117], ["Ga", 0.0, 0.5, 0.3707], ["Ga", 0.1667, 0.8333, 0.3707], ["Ga", 0.0, 0.0, 0.3707], ["Ga", 0.1667, 0.3333, 0.3707], ["Ga", 0.3333, 0.6667, 0.3707], ["Ga", 0.3333, 0.1667, 0.3707], ["Ga", 0.5, 0.5, 0.3707], ["Ga", 0.6667, 0.8333, 0.3707], ["Ga", 0.5, 0.0, 0.3707], ["Ga", 0.6667, 0.3333, 0.3707], ["Ga", 0.8333, 0.6667, 0.3707], ["Ga", 0.8333, 0.1667, 0.3707], ["N", 0.1667, 0.6667, 0.3572], ["N", 0.3333, 1.0, 0.3572], ["N", 0.1667, 0.1667, 0.3572], ["N", 0.3333, 0.5, 0.3572], ["N", 0.5, 0.8333, 0.3572], ["N", 0.5, 0.3333, 0.3572], ["N", 0.6667, 0.6667, 0.3572], ["N", 0.8333, 1.0, 0.3572], ["N", 0.6667, 0.1667, 0.3572], ["N", 0.8333, 0.5, 0.3572], ["N", 0.0, 0.8333, 0.3572], ["N", 1.0, 0.3333, 0.3572], ["H", 0.3333, 1.0, 0.3358], ["H", 0.1667, 0.1667, 0.3358], ["H", 0.3333, 0.5, 0.3358], ["H", 0.5, 0.8333, 0.3358], ["H", 0.6667, 0.6667, 0.3358], ["H", 0.6667, 0.1667, 0.3358], ["H", 0.8333, 0.5, 0.3358], ["H", 0.0, 0.8333, 0.3358], ["H", 1.0, 0.3333, 0.3358], ["Ga", 0.9972, 0.4974, 0.0008], ["Ga", 0.1625, 0.8276, 0.9982], ["Ga", 0.9998, 0.9951, 0.9967], ["Ga", 0.1632, 0.3288, 0.9998], ["Ga", 0.3304, 0.6634, 0.0007], ["Ga", 0.3295, 0.1583, 0.9972], ["Ga", 0.4905, 0.4916, 0.0002], ["Ga", 0.6657, 0.8273, 0.0084], ["Ga", 0.5007, 0.9951, 0.9981], ["Ga", 0.6634, 0.3317, 0.9975], ["Ga", 0.8342, 0.6637, 0.9978], ["Ga", 0.8285, 0.1563, 1.0], ["N", 0.1654, 0.6656, 0.0133], ["N", 0.3318, 0.9925, 0.012], ["N", 0.1655, 0.1629, 0.0121], ["N", 0.3287, 0.4967, 0.0142], ["N", 0.4986, 0.8295, 0.014], ["N", 0.4936, 0.3264, 0.0124], ["N", 0.6625, 0.6577, 0.0131], ["N", 0.8352, 0.993, 0.0141], ["N", 0.6642, 0.1636, 0.0124], ["N", 0.8291, 0.4949, 0.0134], ["N", 1.0, 0.8308, 0.0129], ["N", 0.9956, 0.328, 0.013], ["Ga", 0.166, 0.6673, 0.0543], ["Ga", 0.3327, 0.999, 0.0533], ["Ga", 0.1671, 0.166, 0.0534], ["Ga", 0.3325, 0.4992, 0.0546], ["Ga", 0.4979, 0.8336, 0.0553], ["Ga", 0.4989, 0.3313, 0.0536], ["Ga", 0.6667, 0.663, 0.0549], ["Ga", 0.8366, 0.0015, 0.0552], ["Ga", 0.6661, 0.167, 0.0535], ["Ga", 0.8322, 0.4989, 0.0539], ["Ga", 0.0004, 0.8334, 0.0536], ["Ga", 0.9998, 0.3331, 0.0541], ["N", 0.0, 0.5, 0.0679], ["N", 0.1667, 0.8333, 0.0679], ["N", 0.0, 0.0, 0.0679], ["N", 0.1667, 0.3333, 0.0679], ["N", 0.3333, 0.6667, 0.0679], ["N", 0.3333, 0.1667, 0.0679], ["N", 0.5, 0.5, 0.0679], ["N", 0.6667, 0.8333, 0.0679], ["N", 0.5, 0.0, 0.0679], ["N", 0.6667, 0.3333, 0.0679], ["N", 0.8333, 0.6667, 0.0679], ["N", 0.8333, 0.1667, 0.0679], ["Ga", 0.0, 0.5, 0.109], ["Ga", 0.1667, 0.8333, 0.109], ["Ga", 0.0, 0.0, 0.109], ["Ga", 0.1667, 0.3333, 0.109], ["Ga", 0.3333, 0.6667, 0.109], ["Ga", 0.3333, 0.1667, 0.109], ["Ga", 0.5, 0.5, 0.109], ["Ga", 0.6667, 0.8333, 0.109], ["Ga", 0.5, 0.0, 0.109], ["Ga", 0.6667, 0.3333, 0.109], ["Ga", 0.8333, 0.6667, 0.109], ["Ga", 0.8333, 0.1667, 0.109], ["N", 0.1667, 0.6667, 0.1224], ["N", 0.3333, 1.0, 0.1224], ["N", 0.1667, 0.1667, 0.1224], ["N", 0.3333, 0.5, 0.1224], ["N", 0.5, 0.8333, 0.1224], ["N", 0.5, 0.3333, 0.1224], ["N", 0.6667, 0.6667, 0.1224], ["N", 0.8333, 1.0, 0.1224], ["N", 0.6667, 0.1667, 0.1224], ["N", 0.8333, 0.5, 0.1224], ["N", 0.0, 0.8333, 0.1224], ["N", 1.0, 0.3333, 0.1224], ["Ga", 0.1667, 0.6667, 0.1635], ["Ga", 0.3333, 1.0, 0.1635], ["Ga", 0.1667, 0.1667, 0.1635], ["Ga", 0.3333, 0.5, 0.1635], ["Ga", 0.5, 0.8333, 0.1635], ["Ga", 0.5, 0.3333, 0.1635], ["Ga", 0.6667, 0.6667, 0.1635], ["Ga", 0.8333, 1.0, 0.1635], ["Ga", 0.6667, 0.1667, 0.1635], ["Ga", 0.8333, 0.5, 0.1635], ["Ga", 0.0, 0.8333, 0.1635], ["Ga", 1.0, 0.3333, 0.1635], ["N", 0.0, 0.5, 0.1769], ["N", 0.1667, 0.8333, 0.1769], ["N", 0.0, 0.0, 0.1769], ["N", 0.1667, 0.3333, 0.1769], ["N", 0.3333, 0.6667, 0.1769], ["N", 0.3333, 0.1667, 0.1769], ["N", 0.5, 0.5, 0.1769], ["N", 0.6667, 0.8333, 0.1769], ["N", 0.5, 0.0, 0.1769], ["N", 0.6667, 0.3333, 0.1769], ["N", 0.8333, 0.6667, 0.1769], ["N", 0.8333, 0.1667, 0.1769], ["Ga", 0.0, 0.5, 0.2179], ["Ga", 0.1667, 0.8333, 0.2179], ["Ga", 0.0, 0.0, 0.2179], ["Ga", 0.1667, 0.3333, 0.2179], ["Ga", 0.3333, 0.6667, 0.2179], ["Ga", 0.3333, 0.1667, 0.2179], ["Ga", 0.5, 0.5, 0.2179], ["Ga", 0.6667, 0.8333, 0.2179], ["Ga", 0.5, 0.0, 0.2179], ["Ga", 0.6667, 0.3333, 0.2179], ["Ga", 0.8333, 0.6667, 0.2179], ["Ga", 0.8333, 0.1667, 0.2179], ["N", 0.1667, 0.6667, 0.2314], ["N", 0.3333, 1.0, 0.2314], ["N", 0.1667, 0.1667, 0.2314], ["N", 0.3333, 0.5, 0.2314], ["N", 0.5, 0.8333, 0.2314], ["N", 0.5, 0.3333, 0.2314], ["N", 0.6667, 0.6667, 0.2314], ["N", 0.8333, 1.0, 0.2314], ["N", 0.6667, 0.1667, 0.2314], ["N", 0.8333, 0.5, 0.2314], ["N", 0.0, 0.8333, 0.2314], ["N", 1.0, 0.3333, 0.2314], ["H", 0.3333, 1.0, 0.2528], ["H", 0.1667, 0.1667, 0.2528], ["H", 0.3333, 0.5, 0.2528], ["H", 0.5, 0.8333, 0.2528], ["H", 0.6667, 0.6667, 0.2528], ["H", 0.6667, 0.1667, 0.2528], ["H", 0.8333, 0.5, 0.2528], ["H", 0.0, 0.8333, 0.2528], ["H", 1.0, 0.3333, 0.2528], ["Al", 0.8438, 0.7735, 0.6642], ["N", 0.3748, 0.108, 0.679], ["O", 0.4607, 0.4481, 0.7982], ["O", 0.8663, 0.8791, 0.7447], ["Nd", 0.826, 0.312, 0.6661], ["O", 0.915, 0.3811, 0.743], ["O", 0.5606, 0.3499, 0.8396], ["O", 0.1417, 0.8121, 0.9561], ["O", 0.4634, 0.491, 0.9615], ["O", 0.7122, 0.7503, 0.7843], ["Nd", 0.6512, 0.5361, 0.9334], ["Al", 0.5994, 0.3471, 0.7239], ["N", 0.1693, 0.2174, 0.6712], ["N", 0.1605, 0.8813, 0.8518], ["Al", 0.8485, 0.4842, 0.8811], ["O", 0.7304, 0.1686, 0.9177], ["Al", 0.8909, 0.5216, 0.727], ["O", 0.0243, 0.0313, 0.624], ["Al", 0.1943, 0.16, 0.6368], ["O", 0.6434, 0.7257, 0.9132], ["O", 0.6774, 0.649, 0.6783], ["O", 0.3237, 0.1313, 0.6229], ["O", 0.2555, 0.175, 0.8534], ["Al", 0.2714, 0.6222, 0.6591], ["O", 0.3391, 0.7362, 0.7278], ["Al", 0.1554, 0.983, 0.9437], ["N", 0.1526, 0.1024, 0.721], ["O", 0.3875, 0.9742, 0.7512], ["O", 0.1058, 0.4617, 0.6614], ["O", 0.3474, 0.4409, 0.8457], ["Al", 0.5259, 0.8701, 0.6435], ["O", 0.4704, 0.9883, 0.6286], ["Al", 0.6178, 0.5878, 0.7126], ["O", 0.0597, 0.6639, 0.7361], ["Nd", 0.6649, 0.9325, 0.9298], ["Al", 0.8051, 0.2018, 0.7265], ["O", 0.8904, 0.1708, 0.8255], ["O", 0.8095, 0.7286, 0.628], ["N", 0.4005, 0.7668, 0.849], ["Al", 0.8124, 0.7086, 0.7597], ["O", 0.9648, 0.5468, 0.6312], ["N", 0.4708, 0.3905, 0.7066], ["O", 0.7634, 0.2952, 0.7971], ["Al", 0.7951, 0.172, 0.8842], ["O", 0.0726, 0.1356, 0.7779], ["O", 0.3446, 0.1782, 0.8024], ["Al", 0.5968, 0.2761, 0.8685], ["O", 0.4611, 0.8747, 0.9041], ["O", 0.5231, 0.2782, 0.7555], ["N", 0.2401, 0.3404, 0.6238], ["Al", 0.4545, 0.1275, 0.6449], ["O", 0.6792, 0.7044, 0.8473], ["Al", 0.3035, 0.2103, 0.6953], ["O", 0.3159, 0.1132, 0.959], ["O", 0.888, 0.6022, 0.8521], ["Al", 0.273, 0.0413, 0.8734], ["O", 0.6969, 0.2693, 0.7103], ["Nd", 0.3598, 0.5803, 0.8019], ["Nd", 0.7119, 0.5631, 0.817], ["Al", 0.761, 0.221, 0.8291], ["O", 0.1723, 0.9825, 0.9066], ["O", 0.5112, 0.9733, 0.96], ["Nd", 0.477, 0.6361, 0.8759], ["O", 0.205, 0.7261, 0.6719], ["Nd", 0.9865, 0.303, 0.7831], ["Nd", 0.1, 0.2693, 0.8529], ["Al", 0.6842, 0.8638, 0.7557], ["O", 0.9737, 0.2337, 0.892], ["O", 0.835, 0.1213, 0.963], ["N", 0.9843, 0.6001, 0.9072], ["O", 0.5179, 0.819, 0.7765], ["Al", 0.106, 0.3161, 0.6499], ["O", 0.5949, 0.7297, 0.7271], ["Al", 0.017, 0.1094, 0.6953], ["Nd", 0.5249, 0.1295, 0.786], ["Nd", 0.9496, 0.8101, 0.8754], ["O", 0.5192, 0.8762, 0.68], ["O", 0.2242, 0.7348, 0.7862], ["O", 0.621, 0.2792, 0.6324], ["Nd", 0.5131, 0.1409, 0.9312], ["O", 0.9332, 0.5126, 0.6911], ["Nd", 0.166, 0.6875, 0.8368], ["Al", 0.395, 0.3184, 0.829], ["O", 0.1257, 0.4519, 0.82], ["Al", 0.9739, 0.639, 0.9449], ["O", 0.6382, 0.3301, 0.9596], ["O", 0.5992, 0.0563, 0.8302], ["Al", 0.8688, 0.0192, 0.6408], ["N", 0.7419, 0.5545, 0.7337], ["O", 0.0072, 0.5145, 0.9621], ["O", 0.8901, 0.9551, 0.6732], ["Al", 0.0811, 0.7394, 0.7691], ["O", 0.6915, 0.9924, 0.8751], ["N", 0.4605, 0.0998, 0.8789], ["Nd", 0.15, 0.4969, 0.7171], ["O", 0.2957, 0.5328, 0.9129], ["O", 0.9116, 0.666, 0.7844], ["Al", 0.4692, 0.7426, 0.7045], ["Al", 0.5026, 0.9524, 0.8664], ["O", 0.1691, 0.355, 0.9613], ["O", 0.9247, 0.2043, 0.6343], ["Al", 0.0242, 0.6413, 0.6641], ["Nd", 0.2591, 0.9066, 0.7057], ["O", 0.9488, 0.9714, 0.8441], ["Nd", 0.7266, 0.9168, 0.8281], ["N", 0.3593, 0.5752, 0.6867], ["N", 0.3959, 0.6865, 0.63], ["N", 0.9288, 0.2148, 0.699], ["Nd", 0.4569, 0.4915, 0.658], ["O", 0.0193, 0.9929, 0.959], ["O", 0.6666, 0.4138, 0.8946], ["N", 0.7813, 0.305, 0.8634], ["O", 0.9944, 0.7742, 0.6743], ["N", 0.6965, 0.9372, 0.6255], ["Al", 0.3202, 0.5015, 0.9482], ["Al", 0.0431, 0.0082, 0.751], ["Nd", 0.1256, 0.0017, 0.8141], ["Nd", 0.9648, 0.3121, 0.9372], ["O", 0.3351, 0.6576, 0.9622], ["O", 0.1104, 0.9104, 0.7678], ["N", 0.837, 0.6607, 0.9594], ["Nd", 0.323, 0.2932, 0.7607], ["Al", 0.3733, 0.8176, 0.7607], ["O", 0.2226, 0.4435, 0.761], ["Nd", 0.2573, 0.7218, 0.9224], ["O", 0.7461, 0.0562, 0.7508]]}, "definitions": "The barrier for holes is the channel's valence edge less the insulator's, and that for electrons is the insulator's conduction edge less the channel's. By our own rule, the glass's valence edge passes over one filled level for every 20 anions, which in oxides usually puts it 0.2 to 0.7 eV under the highest, and with nitrogen can put it further. Its conduction edge passes over up to as many empty levels that are spread over fewer than ten atoms.", "run_times": ["r²SCAN and HSE06 on the channel's crystal in our DFT code (4 atoms): 11 s on 16 vCPUs (Intel Xeon).", "melt, quench and vibrations of the glass with PET-MAD, 6 runs (111 atoms): 2,066 to 3,667 s each on 4 vCPUs (AMD EPYC).", "r²SCAN relaxation of the glass in our DFT code, 6 runs (111 atoms): 195 to 579 s each on 16 vCPUs (AMD EPYC, Intel Xeon).", "levels of the glass in our DFT code, once with HSE06 and twice with dielectric-dependent PBE0, 6 runs (111 atoms): 138 to 622 s each on 16 vCPUs (AMD EPYC, Intel Xeon).", "melt and quench of the insulator on the channel with PET-MAD, 10 runs (294 atoms): 1,301 to 6,378 s each on 16 vCPUs (AMD EPYC).", "r²SCAN relaxation of the stack in our DFT code, 10 runs (384 atoms): 486 to 2,043 s each on 16 vCPUs (AMD EPYC, Intel Xeon)."]}